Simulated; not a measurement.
{"formula": "Mg3Au7", "space_group": "C2/m", "property": "orbital make-up of the electronic states", "method": {"name": "r²SCAN, with Löwdin's projections of the states", "program": "our DFT code", "known_error": "In our tests on 61 crystals, our DFT code and VASP agreed within 0.05 eV on a centre and 1 point on a share nine times in ten, but another choice of orbitals often changes a share by 10 to 60% of itself, and typically moves a centre by 0.1 eV, or by 0.3 for an early metal's d and 0.7 for a metal's p."}, "notes": ["Our DFT code projects the states on free atoms' orbitals, made orthogonal by Löwdin's method, and our own script averages over energy, so counts and shares are approximate.", "A shell's centre is the mean energy of the middle 80% of its filled states, over all its element's atoms, and its marks are the means around their 10% and 90% points. Its count includes its share of the bonds, so a formally empty shell has one too.", "Energies are from the Fermi level, and states are counted down to −12 eV. A shell may have gaps between its marks, so its centre is a mean and needn't be a level. Weight in a distant band can pull a mark far out, and the centre too.", "Densities of states are of both spins, and are converged to about 5%, except beside narrow peaks and in dips. Those at the Fermi level are averaged over about 0.1 eV, so beside a steep edge they take in its tail.", "These states are calculated without spin–orbit coupling, which would split Au 5d."], "caution": "Some of these results are doubtful; see the notes after them.", "structure": {"cell": {"a": 14.84, "b": 4.189, "c": 5.753, "beta": 104.09}, "sites": [["Mg", "2a", 0, 0, 0], ["Mg", "4i", 0.1964, 0, 0.6237], ["Au", "2c", 0, 0, 0.5], ["Au", "4i", 0.2001, 0, 0.1263], ["Au", "4i", 0.3963, 0, 0.6866], ["Au", "4i", 0.4, 0, 0.1906]], "relaxed_in": "r²SCAN", "starting_structure": "a calculated one from the Alexandria database"}, "values": {"filled_shells": {"Au 5d": {"electrons_per_atom": 9.8, "centre_eV": -4.84, "lower_mark_eV": -6.5, "upper_mark_eV": -3.1}}, "states_at_the_fermi_level_per_eV_per_atom": 0.27, "mean_states_per_eV_per_atom_in_ranges_from_the_fermi_level": {"−1.5 to 0 eV": 0.27, "−0.3 to 0 eV": 0.26, "0 to 0.3 eV": 0.27, "0 to 1.5 eV": 0.26}, "shares_at_the_fermi_level_percent": {"Au 5d": 18, "the rest": 82}, "states_at_the_fermi_level_per_eV_per_atom_of_its_element": {"Au 5d": 0.068}}, "ground_state": {"method": "r²SCAN", "program": "our DFT code", "energy_above_hull_meV_per_atom": 13, "magnetic_order": "none"}, "notes_on_the_results": {"notes": ["Within 1.5 eV of the Fermi level the density of states, per eV and atom and averaged over about 0.1 eV, is highest (0.30) at −0.50 eV. Within 1.5 eV of the Fermi level it is lowest (0.22) at −1.40 eV.", "The rest of the states lies in shells that aren't named, such as most elements' outer s, or in no orbital, as between the atoms. At the Fermi level it is so large that the named shells are a poor description. Most metals' empty p shells aren't projected on, so their neighbours' counts and shares take in part of that weight."]}, "run_times": {"this_property": ["Our DFT code, r²SCAN single point with density of states (10 atoms, 567 k-points, 3,072-point k-mesh for the density of states): 61 s on 16 vCPUs (AMD EPYC)."]}}